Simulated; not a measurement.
{"formula": "C13H14N2O2", "space_group": "P-1", "property": "relaxed structure and formation energy", "method": {"name": "r²SCAN+rVV10", "program": "dft", "known_error": "On molecular and organic crystals with hydrogen in our tests, none with a Hubbard U, it put 14 formation energies 0.1 eV per atom below their measured enthalpies, and made volumes 5% too small, on average. Its competing phases and elements may have used any of our builds. Put on one zero, their energies agreed within 0.13 meV per atom in nine of ten, but about one magnetic run in fifty ended in another state."}, "notes": ["The hull is built from a list of measured and predicted phases of these elements, in the same method. Most of those were relaxed by a learned potential and then loosely by DFT, which in a few left the potential's cell as it was.", "The formation energy leaves out zero-point energy, which matters with so much hydrogen.", "The cohesive energy is relative to free atoms, and not to free molecules.", "An organic compound can lie far above the hull and still keep, since its bonds change only over high barriers.", "The groups are judged by their atoms' distances, and leave out bonds to metals.", "A label such as C1 counts that element's sites, in the structure's order.", "The formation energy is relative to graphite, H₂ molecules, O₂ molecules and N₂ molecules.", "Our list of phases has no other structure of this formula, so none was compared.", "In a crystal of molecules, the gap in r²SCAN+rVV10 was typically 35 to 45% narrower than by G₀W₀ in our tests."], "structure": {"cell": {"a": 8.146, "b": 8.146, "c": 10.474, "alpha": 74.29, "beta": 83, "gamma": 58.21}, "sites": [["C", "2i", 0.1356, 0.0329, 0.1292], ["C", "2i", 0.1328, 0.0231, 0.7755], ["C", "2i", 0.162, 0.3158, 0.1571], ["C", "2i", 0.172, 0.1348, 0.2134], ["C", "2i", 0.1857, 0.415, 0.2352], ["C", "2i", 0.2105, 0.0514, 0.3495], ["C", "2i", 0.2216, 0.3329, 0.3714], ["C", "2i", 0.2471, 0.4438, 0.4508], ["C", "2i", 0.2357, 0.1494, 0.428], ["C", "2i", 0.3036, 0.4563, 0.663], ["C", "2i", 0.3314, 0.912, 0.7914], ["C", "2i", 0.3683, 0.7411, 0.891], ["C", "2i", 0.3347, 0.3329, 0.8034], ["H", "2i", 0.0353, 0.1645, 0.7104], ["H", "2i", 0.1367, 0.3794, 0.0512], ["H", "2i", 0.1749, 0.6048, 0.6515], ["H", "2i", 0.1646, 0.0779, 0.0251], ["H", "2i", 0.179, 0.5549, 0.1902], ["H", "2i", 0.2254, 0.8714, 0.1631], ["H", "2i", 0.2213, 0.909, 0.3937], ["H", "2i", 0.2123, 0.3131, 0.8348], ["H", "2i", 0.2675, 0.0831, 0.533], ["H", "2i", 0.3481, 0.4097, 0.8683], ["H", "2i", 0.4276, 0.4715, 0.627], ["H", "2i", 0.4337, 0.9507, 0.7399], ["H", "2i", 0.5064, 0.6172, 0.9334], ["H", "2i", 0.4647, 0.1859, 0.8139], ["O", "2i", 0.2415, 0.601, 0.4034], ["O", "2i", 0.2766, 0.3545, 0.58], ["N", "2i", 0.064, 0.9188, 0.8627], ["N", "2i", 0.2055, 0.7445, 0.9341]], "relaxed_in": "r²SCAN+rVV10", "before_relaxation": {"source": "a measured one from the Crystallography Open Database", "space_group": "P-1", "cell": {"a": 8.134, "b": 8.196, "c": 10.793, "alpha": 74.01, "beta": 83.31, "gamma": 64.73}, "sites": [["C", "2i", 0.1384, 0.0519, 0.1369], ["C", "2i", 0.1386, 0.0001, 0.7772], ["C", "2i", 0.1643, 0.3379, 0.1609], ["C", "2i", 0.1753, 0.1603, 0.2163], ["C", "2i", 0.187, 0.4413, 0.2343], ["C", "2i", 0.2157, 0.0834, 0.3464], ["C", "2i", 0.2227, 0.3657, 0.3656], ["C", "2i", 0.2393, 0.4838, 0.442], ["C", "2i", 0.2396, 0.1856, 0.4205], ["C", "2i", 0.2906, 0.5017, 0.65], ["C", "2i", 0.3185, 0.9097, 0.8036], ["C", "2i", 0.3321, 0.7646, 0.9078], ["C", "2i", 0.346, 0.372, 0.779], ["H", "2i", 0.0841, 0.1068, 0.7115], ["H", "2i", 0.1413, 0.3888, 0.0731], ["H", "2i", 0.1747, 0.605, 0.6552], ["H", "2i", 0.1766, 0.0861, 0.0486], ["H", "2i", 0.1784, 0.5611, 0.1959], ["H", "2i", 0.2091, 0.9195, 0.1712], ["H", "2i", 0.2269, 0.9626, 0.3842], ["H", "2i", 0.2574, 0.3219, 0.8103], ["H", "2i", 0.2671, 0.1326, 0.5077], ["H", "2i", 0.3544, 0.4378, 0.8374], ["H", "2i", 0.3805, 0.5512, 0.6164], ["H", "2i", 0.4119, 0.9394, 0.7606], ["H", "2i", 0.4412, 0.6781, 0.9484], ["H", "2i", 0.4622, 0.2722, 0.7729], ["O", "2i", 0.2213, 0.6418, 0.3986], ["O", "2i", 0.2758, 0.3958, 0.5663], ["N", "2i", 0.0526, 0.9105, 0.8613], ["N", "2i", 0.1716, 0.7617, 0.9442]]}}, "values": {"formation_energy_eV_per_atom": -0.146, "energy_above_hull_meV_per_atom": 200, "cohesive_energy_eV_per_atom": 4.93, "band_gap_eV": 3.58, "gap_is_direct": false, "least_direct_gap_eV": 3.6, "density_g_per_cm3": 1.35, "volume_Å3_per_atom": 9.17, "magnetic_order": "none", "covalent_groups_of_non_metals_per_formula_unit": {"C13H14N2O2": 1}, "dimensions_of_bonding": 0, "is_polar": false, "nearest_neighbours_Å": {"C–H": 1.08, "C–O": 1.22, "C–N": 1.34, "N–N": 1.35, "C–C": 1.38}, "neighbours": {"C1": "2 H at 1.09 Å (109° apart), 1 N at 1.45 Å and 1 C at 1.51 Å (N–C–C 111°)", "C2 and C12": "1 H at 1.08 Å, 1 N at 1.34 to 1.35 Å and 1 C at 1.38 to 1.40 Å (N–C–C 107 to 112°)", "C3, C5, C6, C9 and C11": "1 H at 1.08 to 1.09 Å and 2 C at 1.38 to 1.40 Å (C–C–C 104 to 121°)", "C4 and C7": "3 C at 1.39 to 1.51 Å", "C8": "2 O at 1.22 and 1.33 Å (123° apart) and 1 C at 1.48 Å", "C10": "2 H at 1.09 Å (109° apart), 1 O at 1.46 Å and 1 C at 1.50 Å (O–C–C 107°)", "C13": "3 H at 1.09 Å and 1 C at 1.50 Å", "H1, H2, H3, H4, H5, H6, H7, H8, H9, H10, H11, H12, H13 and H14": "1 C at 1.08 to 1.09 Å", "O1": "1 C at 1.22 Å", "O2": "2 C at 1.33 and 1.46 Å (116° apart)", "N1": "1 N at 1.35 Å and 2 C at 1.35 and 1.45 Å", "N2": "1 C at 1.34 Å and 1 N at 1.35 Å (C–N–N 104°)"}, "lowest_mixture_of_other_formulas": [{"formula": "NH3·H2O", "space_group": "Pbca", "share_of_atoms": 0.452, "formation_energy_eV_per_atom": -0.675}, {"formula": "C", "share_of_atoms": 0.387}, {"formula": "CH4", "space_group": "I-43m", "share_of_atoms": 0.161, "formation_energy_eV_per_atom": -0.258, "structure_is_from": "the Materials Project"}], "energy_above_that_mixture_meV_per_atom": 200}, "measured": ["Measured at an unlisted temperature: a = 8.134 Å, b = 8.196 Å, c = 10.793 Å, α = 74.01°, β = 83.31° and γ = 64.73° (Wang and Feng, Acta Crystallographica E, 2014; COD 2240257). The relaxed volume is 9.1% smaller. In the measured cell, the relaxed fractional coordinates put the farthest atom 0.72 Å from its measured place."], "notes_on_the_results": {"notes": ["DFT reaches this structure both by itself and after a learned potential has taken the relaxation's first steps. No distortion of lower symmetry was looked for, except any that an order of spins or orbitals brings, so the crystal may be unstable against one.", "Its volume ends 9% smaller than in the measured structure from which it began. The calculation leaves out thermal and zero-point expansion.", "The strongest bonds, judged by their lengths, form separate C₁₃H₁₄O₂N₂ groups, and the shortest contact between those is H–H at 2.08 Å. Between atoms other than H it is C–O at 3.26 Å.", "No moments survive from a start with parallel spins.", "The band gap is indirect, from the zone-boundary point k = (0.5, 0, −0.5) to a point near k = (0.27, 0.18, −0.17). The least direct gap lies at the zone-boundary point k = (0.5, 0, −0.5). Here k is in the reciprocal axes of the conventional cell."]}, "run_times": {"relaxation_and_ground_state": ["The learned potential PET-MAD, first guess at the structure, which DFT may not use (62 atoms): 24 s on 4 vCPUs (Intel Xeon).", "r²SCAN+rVV10 single point, 2 runs (62 atoms, 18 k-points, spin-polarised): 17 to 39 s each on 16 vCPUs (Intel Xeon).", "r²SCAN+rVV10 relaxation, 5 runs (62 atoms): from 10 s (12 k-points, 2 steps) to 53 s (12 k-points, 17 steps) on 16 vCPUs (Intel Xeon), summing to 2.7 min.", "r²SCAN+rVV10 single point with band energies, 3 runs (62 atoms, 18 k-points): from 20 s (bands at 30 k-points) to 41 s (bands at 52 k-points) on 16 vCPUs (Intel Xeon), summing to 92 s.", "Together these used 85 vCPU-minutes."]}}